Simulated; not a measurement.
{"formula": "Nb9O21(PO4)", "space_group": "I-4", "property": "point defect", "of": {"defect": "N on O's site", "site": ["O", "8g", 0.053, 0.116, -0.0023]}, "method": {"name": "r²SCAN supercell at one k-point, searched from several starting structures in PBEsol, relaxed in VASP, given its energies by single points in our DFT code, corrected for its size, and set against HSE06's band edges", "program": "VASP 6.6.1 for the supercells' structures, with our DFT code for their energies, our DFT code for the band edges and the permittivity, and pydefect 0.10.1 for the correction", "known_error": "Twenty-four acceptors' levels were 0.26 eV from measured ones on average, and mostly too deep; formation energies were 0.5 eV off for Schottky and Frenkel pairs, nearly all in halides, and a like calculation of neutral oxygen vacancies was 0.8 eV off. All those tests but the oxygen vacancies' had VASP's energies for the supercells, and not our DFT code's. The cells weren't relaxed again in our DFT code, which would usually change the energies only slightly. A capture's relaxation and emission peak are more sensitive to that."}, "notes": ["Its structure at a charge of +1 isn't described here, and may differ by bonds that are broken or made. No charge more positive than +3 was calculated, though it may reach one, so a level may be missing, and the formation energy too high. Only the nearest neighbours are listed, so longer bonds may be left out. In such a compound of Nb, HSE06's gap may be too wide as well as too narrow, and the levels' depths err with it. The edges' error also passes into the formation energies of charged states, and of those with a shallow or localised carrier.", "The remaining notes are on the crystal's structure and ground state.", "The gap in r²SCAN is typically 20 to 30% too narrow, by our tests."], "caution": "Some of these results are doubtful; see the notes after them.", "values": {"host_band_gap_eV": 3.69, "stable_charges": null, "transition_levels": [{"charges": "+3/+2", "above_valence_band_eV": null, "below_conduction_band_eV": null}, {"charges": "+2/+1", "above_valence_band_eV": null, "below_conduction_band_eV": null}, {"charges": "+1/-1", "above_valence_band_eV": null, "below_conduction_band_eV": null}], "formation_energy_with_fermi_level_at_valence_band_top_eV": {"+3": null, "+2": null, "+1": null, "0": 2.72, "-1": 4.3}, "formation_energy_with_fermi_level_in_mid_gap_eV": null, "growth_for_these_energies": {"favours_the_defect": "most", "chemical_potentials_from_elements_at_0_K_eV": {"N": -1.03, "O": -3.36}, "in_equilibrium_with": ["N₂ gas at 1000 K and 1 bar", "solid Nb₁₂O₂₉ from the Materials Project", "solid NbP from the Materials Project"]}, "unpaired_electrons": {"+3": null, "+2": null, "+1": 0, "-1": 0}, "capture_of_a_carrier": {"charge_before": 0, "captures": "electron", "zero_phonon_line_eV": 2.11, "relaxation_energy_eV": 1.26, "mean_phonon_energy_meV": 64, "huang_rhys_factor": 19.8, "classical_barrier_to_nonradiative_capture_eV": 0.14, "emission_peak_if_radiative_eV": 0.84, "emission_width_at_300_K_eV": 0.73}}, "structure": {"cell": {"a": 15.671, "c": 3.823}, "sites": [["Nb", "2a", 0, 0, 0], ["Nb", "8g", 0.1093, 0.2181, -0.0068], ["Nb", "8g", 0.1131, 0.6709, -0.0036], ["P", "2c", 0, 0.5, 0.25], ["O", "2b", 0, 0, 0.5], ["O", "8g", 0.0106, 0.7198, -0.0097], ["O", "8g", 0.0508, 0.4352, 0.469], ["O", "8g", 0.053, 0.116, -0.0023], ["O", "8g", 0.1128, 0.252, 0.4912], ["O", "8g", 0.1554, 0.3553, -0.0095], ["O", "8g", 0.1753, 0.7799, 0.0175]], "relaxed_in": "r²SCAN", "starting_structure": "a measured one from the Crystallography Open Database"}, "ground_state": {"method": "r²SCAN", "program": "our DFT code", "energy_above_hull_meV_per_atom": 0, "magnetic_order": "none"}, "notes_on_the_results": {"notes": ["By its imaginary polar vibration the perfect crystal would distort at 0 K, and these numbers are for the undistorted form.", "Charges from +3 to −1 were calculated, in a supercell of 105 atoms whose images lie 11.5 Å apart. There, at one mean-value k-point, away from Γ, VASP relaxed 18 defect structures with PBEsol, and then, with r²SCAN, the best at each charge that the defect held. A relaxation stops, often at its first step in the second functional, once it is predicted to gain under 4 meV more in the first or 8 meV in the second, and that gain is counted. One that runs out of steps may have up to 50 meV left. The size correction (after Kumagai and Oba) uses a static permittivity taken as 49 to over 200 by axis. In our DFT code's perturbation theory with r²SCAN a polar vibration is imaginary, at 150i cm⁻¹, so the crystal has no static permittivity of its own, and that vibration is taken as real and very soft. Of three sites it is on the one that is lowest at a charge of −1, by 0.14 and 0.20 eV in PBEsol. Its other charges were started only there, and on another site its levels may differ. Of the seven sites that O has, only three were calculated.", "Aligned by the mean electrostatic potential, HSE06's valence-band top lies 0.72 eV below r²SCAN's, and its conduction-band bottom 0.31 eV above r²SCAN's, whose gap is 2.65 eV with the supercell's settings. Unless it is said below, a deep level stays put while those edges move, so its depth changes by that edge's shift.", "The formation energies and levels are from single points in our DFT code with r²SCAN, at the same k-point, on the structures that VASP relaxed: the perfect cell's and the defect's at charges of +3, +2, +1, 0 and −1. The elements' energies are our DFT code's too, as the chemical potentials are. The structures, the spins, the orbitals that decide which states count and the relaxation that follows a capture are VASP's. So are r²SCAN's own gap and band edges above.", "At a charge of −1, it has 2 Nb at 1.83 to 1.90 Å, where O had 2 Nb at 1.83 to 2.00 Å. At a charge of +2, with one unpaired electron and 64% of the atoms' spin on one N, it has 1 O at 1.34 Å, where O had 2 Nb at 1.83 to 2.00 Å (of which 2 Nb are now 2.05 to 2.83 Å away), and lies 1.1 Å off the site. At a charge of +3, it has 1 O at 1.24 Å, where O had 2 Nb at 1.83 to 2.00 Å (of which 2 Nb are now 2.15 to 3.14 Å away), and lies 1.4 Å off the site.", "At a charge of 0 the defect can capture an electron from the conduction-band bottom, which frees 2.11 eV. The atoms then move, by 2.7 amu^½ Å in mass-weighted distance, and give 1.26 eV to phonons, so the emission peaks at 0.84 eV. Of that relaxation, 0.33 eV is the correction for the cell's size, mostly for the ions' polarisation beyond it. The motion and its forces are only those within the cell. By the forces that set off that motion, the phonons' mean energy is 64 meV, and so the Huang–Rhys factor is 20. That makes the band 0.67 eV wide at half its height in the cold, and 0.73 eV at 300 K. The two states' parabolas cross 0.14 eV up, which is the classical barrier to capture without light. Any error in HSE06's gap passes into these energies. This capture is at the level (0/−1), 1.58 eV above the valence-band top and 2.11 eV below the conduction-band bottom. That isn't among the levels above, since the state at a charge of 0 misses being stable by 0.31 eV where it comes nearest. In that state, with one unpaired electron and 57% of the atoms' spin on one N, it has 2 Nb at 1.92 to 2.03 Å, where O had 2 Nb at 1.83 to 2.00 Å. Stiff modes rule the phonons' mean energy, so the Huang–Rhys factor is a lower bound. In our tests in GaN, this method's emission peaks were 0.15 to 0.9 eV too low.", "The closed shell at a charge of +1 came out unstable beside a stable open one, from whose structure it wasn't started. So a lower form or spin of it may have been missed, and its energy and levels aren't settled. That charge may be the lowest in mid-gap, so the energy there isn't settled.", "These numbers aren't settled, and are only for information. With the Fermi level at the valence-band top, the formation energy came out at 1.22 eV at a charge of +1.", "N₂ and O₂ are taken as no richer than at 1000 K and 1 bar, and all else is at 0 K. With the Fermi level near enough to the valence-band top its energy is below zero, so it would form until it had pushed the Fermi level back.", "Another form of this crystal is 1 meV per atom lower, so this one may be unstable to a distortion that this supercell can't hold.", "With two or more holes, this defect may have a lower structure than the search found, since the atoms around it can then bond or move in more ways than were tried. So the values that this is likeliest to change aren't given, and the others are for the structures that were found."]}, "run_times": {"this_property": ["Our DFT code, r²SCAN single point (35 atoms, 24 k-points): 21 s on 4 vCPUs (AMD EPYC).", "Our DFT code, HSE06 single point with band energies (35 atoms, 24 k-points, bands at 4 k-points): 5.2 min on 16 vCPUs (AMD EPYC).", "Our DFT code, r²SCAN single point with band energies (35 atoms, 40 k-points, bands at 4 k-points): 15 s on 16 vCPUs (AMD EPYC).", "Our DFT code, r²SCAN DFPT Γ-point phonons, permittivity and Born charges with their ground state (35 atoms, 40 k-points, further k-points of its own for the field's response): 3.6 min on 16 vCPUs (AMD EPYC).", "pydefect, finite-size charge corrections, 21 runs: 2 to 4 s each on 4 vCPUs (AMD EPYC), summing to 59 s.", "Our DFT code, r²SCAN single point, 6 runs (105 atoms, 1 k-point): from 35 s (charged cell) to 79 s on 4 vCPUs (Intel Xeon), summing to 6.8 min.", "Its runs, timed or not, include those on the perfect crystal, and any on an element, but not those behind its hull of competing phases."]}}